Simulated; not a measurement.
{"formula": "Mo2Co3Rh3", "space_group": "Amm2", "property": "orbital make-up of the electronic states", "method": {"name": "r²SCAN, with Löwdin's projections of the states", "program": "our DFT code", "known_error": "In our tests on 61 crystals, our DFT code and VASP agreed within 0.05 eV on a centre and 1 point on a share nine times in ten, but another choice of orbitals often changes a share by 10 to 60% of itself, and typically moves a centre by 0.1 eV, or by 0.3 for an early metal's d and 0.7 for a metal's p."}, "notes": ["Our DFT code projects the states on free atoms' orbitals, made orthogonal by Löwdin's method, and our own script averages over energy, so counts and shares are approximate.", "A shell's centre is the mean energy of the middle 80% of its filled states, over all its element's atoms, and its marks are the means around their 10% and 90% points. Its count includes its share of the bonds, so a formally empty shell has one too.", "Energies are from the Fermi level, and states are counted down to −12 eV, or −17 for Mo 4d. A shell may have gaps between its marks, so its centre is a mean and needn't be a level. Weight in a distant band can pull a mark far out, and the centre too.", "Densities of states are of both spins, and are converged to about 5%, except beside narrow peaks and in dips. Those at the Fermi level are averaged over about 0.1 eV, so beside a steep edge they take in its tail.", "The rest of the states lies in shells that aren't named, such as most elements' outer s, or in no orbital, as between the atoms. Most metals' empty p shells aren't projected on, so their neighbours' counts and shares take in part of that weight.", "The remaining notes are on the crystal's structure and ground state.", "r²SCAN puts the magnetic metals Cr, Fe and Co too low in energy beside many of their compounds, so one that has been made can seem unstable, most of all where that element is among its competing phases.", "r²SCAN can give a metal moments that are too large, or that the real one lacks, and can choose the wrong order."], "structure": {"cell": {"a": 4.268, "b": 5.334, "c": 9.124}, "sites": [["Mo", "2a", 0, 0, 0], ["Mo", "2b", 0.5, 0, 0.3356], ["Co", "2a", 0, 0, 0.4964], ["Co", "4e", 0.5, 0.2444, 0.5787], ["Rh", "2b", 0.5, 0, 0.8317], ["Rh", "4d", 0, 0.2485, 0.7416]], "relaxed_in": "r²SCAN", "starting_structure": "a calculated one from the Open Quantum Materials Database"}, "values": {"filled_shells": {"Mo 4d": {"electrons_per_atom": 5.2, "centre_eV": -3.24, "lower_mark_eV": -5.7, "upper_mark_eV": -0.9}, "Co 3d": {"electrons_per_atom": 7.7, "centre_eV": -2.41, "lower_mark_eV": -4.5, "upper_mark_eV": -0.8}, "Rh 4d": {"electrons_per_atom": 8.2, "centre_eV": -3.52, "lower_mark_eV": -5.6, "upper_mark_eV": -1.2}}, "states_at_the_fermi_level_per_eV_per_atom": 0.73, "mean_states_per_eV_per_atom_in_ranges_from_the_fermi_level": {"−1.5 to 0 eV": 1.08, "−0.3 to 0 eV": 0.56, "0 to 0.3 eV": 0.65, "0 to 1.5 eV": 1.1}, "shares_at_the_fermi_level_percent": {"Co 3d": 35, "Rh 4d": 31, "Mo 4d": 24, "the rest": 10}, "states_at_the_fermi_level_per_eV_per_atom_of_its_element": {"Mo 4d": 0.69, "Co 3d": 0.67, "Rh 4d": 0.6}}, "ground_state": {"method": "r²SCAN", "program": "our DFT code", "energy_above_hull_meV_per_atom": 85, "magnetic_order": "antiferromagnetic"}, "notes_on_the_results": {"notes": ["Within 1.5 eV of the Fermi level the density of states, per eV and atom and averaged over about 0.1 eV, is highest (1.74) at +1.10 eV. Within 1.5 eV of the Fermi level it is lowest (0.45) at −0.25 eV."]}, "run_times": {"this_property": ["Our DFT code, r²SCAN single point with density of states (16 atoms, 224 k-points, 1,440-point k-mesh for the density of states, spin-polarised): 4.6 min on 16 vCPUs (Intel Xeon)."]}}